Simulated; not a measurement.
{"formula": "BaAgInF6", "space_group": "P312", "property": "piezoelectric response", "method": {"name": "r²SCAN, from the Berry phases and stresses of strained cells, the Born charges and the vibrations at Γ, at 0 K", "program": "dft", "known_error": "In our tests of r²SCAN on three crystals like wurtzite, d₃₃ was 2 to 20% from the measured one, and a soft crystal's coefficients, or those whose electrons' and atoms' parts largely cancel, can be much further off."}, "notes": ["The remaining notes are on the crystal's structure and ground state.", "r²SCAN puts Cu's and Ag's filled d levels too high, so such a compound's gap is typically 1 to 2 eV too narrow, and can close."], "caution": "Some of these results are doubtful; see the notes after them.", "values": {"largest_longitudinal_e_C_per_m2": null, "largest_longitudinal_d_pC_per_N": null, "largest_shear_d_pC_per_N": null, "size_of_hydrostatic_d_pC_per_N": null, "largest_longitudinal_g_mV_m_per_N": null, "largest_thickness_coupling_k2_percent": null, "largest_shear_thickness_coupling_k2_percent": null, "largest_clamped_film_e31f_C_per_m2": null, "largest_harvesting_figure_GPa": null, "e_C_per_m2": null, "d_pC_per_N": null}, "structure": {"cell": {"a": 5.957, "c": 5.416}, "sites": [["Ag", "1a", 0, 0, 0], ["Ba", "1d", "1/3", "2/3", 0.5], ["In", "1e", "2/3", "1/3", 0], ["F", "6l", 0.3793, 0.0431, 0.7828]], "relaxed_in": "r²SCAN", "starting_structure": "a calculated one from the Alexandria database"}, "ground_state": {"method": "r²SCAN", "program": "dft", "energy_above_hull_meV_per_atom": 64, "magnetic_order": "none"}, "notes_on_the_results": {"notes": ["No reliable coefficients were found. The lowest vibration at Γ has a frequency of 17i cm⁻¹, which is within its error of zero, so the calculation can't tell whether the crystal would distort. That vibration's kinetic energy is 50% F, 28% Ag and 14% In."]}, "run_times": {"this_property": ["r²SCAN DFPT Γ-point phonons, permittivity and Born charges with their ground state (9 atoms, 96 k-points, further k-points of its own for the field's response): 42 s on 16 vCPUs (Intel Xeon)."]}}